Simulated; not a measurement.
{"formula": "Li3Ni(CO3)(PO4)", "space_group": "P2_1/m", "property": "Bader charges", "method": {"name": "r²SCAN+U (U = 2.4 eV on Ni), with Bader's analysis of the density", "program": "our DFT code", "known_error": "In our tests on over 100 crystals, our DFT code's and VASP's mean charges of an element differed by 0.01 e in the median, and by about 0.3 e at most, in perchlorates, where our DFT code's match a calculation with all the electrons."}, "notes": ["Sites are numbered by element in the order of the structure's list, and are given only where an element's atoms differ by 0.05 e or more.", "A Bader charge is not an oxidation state: in a salt it's usually smaller, and in an alloy it also counts how the atoms share the space.", "Our own script averages the atoms' charges, and gives any maximum of the density on a bond between two like atoms of a non-metal or metalloid to those atoms.", "The remaining notes are on the crystal's structure and ground state.", "In our tests on oxides of divalent Mn or Ni, the gap in r²SCAN with a U was mostly too narrow, by up to 1.8 eV.", "r²SCAN+U can choose the wrong magnetic order, or give one to a crystal that really has none."], "structure": {"cell": {"a": 4.9, "b": 6.34, "c": 8.311, "beta": 95.58}, "sites": [["Li", "2e", 0.2081, 0.25, 0.1039], ["Li", "4f", 0.2635, 0.5142, 0.7262], ["Ni", "2e", 0.7914, 0.25, 0.6682], ["C", "2e", 0.6816, 0.25, 0.9588], ["P", "2e", 0.2715, 0.25, 0.4126], ["O", "2e", 0.1639, 0.25, 0.5787], ["O", "2e", 0.4966, 0.25, 0.8365], ["O", "2e", 0.5891, 0.25, 0.4367], ["O", "2e", 0.6128, 0.25, 0.1037], ["O", "2e", 0.9329, 0.25, 0.928], ["O", "4f", 0.1666, 0.062, 0.3059]], "relaxed_in": "r²SCAN+U (U = 2.4 eV on Ni)", "starting_structure": "a calculated one from the Materials Project"}, "values": {"mean_charges_e": {"Li": 0.91, "Ni": 1.38, "C": 2.35, "P": 3.87, "O": -1.48}, "charges_of_unlike_sites_e": {"O1": -1.58, "O2": -1.33, "O3": -1.57, "O4": -1.4, "O5": -1.32, "O6": -1.58}, "mean_basin_volumes_Å3": {"Li": 3.3, "Ni": 9.0, "C": 3.4, "P": 2.7, "O": 14.8}}, "ground_state": {"method": "r²SCAN+U", "program": "our DFT code", "energy_above_hull_meV_per_atom": 51, "magnetic_order": "antiferromagnetic"}, "run_times": {"this_property": ["Our DFT code, r²SCAN+U single point with Bader charges (52 atoms, 90 k-points, spin-polarised): 2.1 min on 16 vCPUs (Intel Xeon)."]}}